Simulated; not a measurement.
{"formula": "FeTe", "space_group": "Cmme", "property": "electric field gradients and quadrupole couplings", "method": {"name": "r²SCAN+rVV10", "program": "dft", "known_error": "In our tests on 74 crystals, none a known magnet or with a U, 83 quadrupole couplings lay typically 10% from the measured ones, but small ones can be far off, and in four salts with nearly degenerate d orbitals Fe's Mössbauer splittings were mostly 1.6 to 3 times too large."}, "notes": ["The gradients are for atoms at rest. Vzz is the tensor's principal value of largest size.", "Spin–orbit coupling is left out, which can move the gradients at and beside Te. In our tests it moved some heavy elements' by next to nothing, and Bi's in Bi₂Se₃ by over half.", "The gradients are those of the magnetic state, whose order, uneven filling of the orbitals or slight distortion can give a site a gradient or an asymmetry that the structure's symmetry forbids. Where it makes a site's atoms differ, the largest is given.", "The remaining notes are on the crystal's structure and ground state.", "In square sheets of Fe in tetrahedra, r²SCAN gives moments that are too large, and often a gap. Real crystals with such sheets are mostly metals, with smaller moments or, as in FeSe and LiFeAs, no magnetic order.", "r²SCAN+rVV10 can choose the wrong magnetic order, or give one to a crystal that really has none."], "caution": "The crystal's structure or ground state is in some doubt; see the notes after the results.", "values": {"sites": {"Fe": {"Vzz_1e21_V_per_m2": -3.45, "asymmetry": 0.37, "Vzz_axis": "along a (towards a neighbouring Fe)"}, "Te": {"Vzz_1e21_V_per_m2": -3.2, "asymmetry": 0.34}}}, "structure": {"cell": {"a": 5.499, "b": 5.883, "c": 6.217}, "sites": [["Fe", "4a", 0.25, 0, 0], ["Te", "4g", 0, 0.25, 0.2675]], "relaxed_in": "r²SCAN+rVV10", "starting_structure": "a calculated one from the Materials Project"}, "ground_state": {"method": "r²SCAN+rVV10", "program": "dft", "energy_above_hull_meV_per_atom": 0, "magnetic_order": "antiferromagnetic"}, "notes_on_the_results": {"notes": ["By Löwdin's projections, Fe's d orbitals hold 6.65 electrons, and dxy + dx²−y² − (dxz + dyz)/2 − dz² is −0.08, with z along the axis of Vzz. These counts move charge from anions to cations, so they compare only between sites with like neighbours, and to about 0.03 electron. A positive imbalance makes Vzz more positive, but uneven p orbitals, which aren't counted, often outweigh it.", "The remaining notes are on the crystal's structure and ground state.", "The crystal's relaxation began in space group P4/nmm with 4 atoms in the primitive cell, and didn't keep that symmetry.", "Only estimates put some other structures of this formula higher, so one may still be lower. They rest partly on a stored DFT result in the DFT code's r²SCAN, shifted by a fit to the scale of the DFT code's r²SCAN+rVV10, and partly on a structure that a learned potential relaxed, and DFT didn't."]}, "run_times": {"this_property": ["r²SCAN+rVV10 single point with electric field gradients (8 atoms, 200 k-points, spin-polarised): 73 s on 4 vCPUs (Intel Xeon).", "r²SCAN+rVV10 single point (8 atoms, 200 k-points, spin-polarised): 39 s on 4 vCPUs (AMD EPYC).", "Together these used 7.5 vCPU-minutes."]}}